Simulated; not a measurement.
{"formula": "NbTe2", "space_group": "C2/m", "property": "optical response and colour of a metal", "method": {"name": "r²SCAN+rVV10", "program": "dft", "known_error": "In our tests on 21 metals, its reflectance near 633 nm missed the measured one by 4 percentage points in the median, but by 19 to 28 in copper, TiN and AuAl₂, and in an earlier test by 38 in VN."}, "notes": ["The spectrum is that of independent particles, without local fields or spin–orbit coupling. The free electrons' damping isn't calculated, but taken as 0.1 eV. The transitions between bands are smeared by 0.1 eV, and their lifetimes, which would smooth peaks and dips, are left out.", "A reflectance is a flat surface's at normal incidence, and the colour is that of its mirror reflection in daylight. They and ε are means over polarisations. The film is free-standing and has that mean ε, and the sunlight is AM1.5G. The sphere is far smaller than the wavelength, and a value for a range is a mean over photon energy.", "Local fields would change ε most for light polarised perpendicular to its layers.", "The lowest plasmon is taken as the first energy at which ε₁ rises through zero with an ε₂ under 2, or under 5 if that zero is sharp. The strongest peak of energy loss can lie far higher. Over 8 eV ε₁ often grazes zero, so the plasmon can be many eV wide, and another zero could have counted. Its energy hasn't been tested against measurement."], "values": {"unscreened_plasma_energy_of_free_electrons_eV": 2.1, "least_unscreened_plasma_energy_over_polarisations_eV": 1.21, "polarisation_of_plasmon_and_onset": "in the direction in which the crystal conducts best", "lowest_plasmon_eV": 19.3, "interband_onset_eV": null, "reflectance_percent": {"450 nm": 41, "550 nm": 41, "633 nm": 42, "650 nm": 43}, "permittivity_at_633_nm": {"ε1": 5.3, "ε2": 13}, "interband_ε2": {"0.5 eV": 34, "0.75 eV": 25, "1 eV": 19, "1.25 eV": 14, "1.5 eV": 14, "2 eV": 12, "3 eV": 11, "5 eV": 9.5}, "colour_CIELAB": {"L*": 70, "a*": 1, "b*": 1, "C*": 1}, "sunlight_absorbed_by_an_opaque_piece_percent": 55, "daylight_through_a_10_nm_film_percent": 35, "width_of_hyperbolic_range_eV": 0.0, "absorption_of_a_small_sphere_in_water_um2_per_um3": {"400 to 700 nm": 13, "700 to 1350 nm": 6.2}, "mean_interband_ε2_from_800_to_2500_nm": 20}, "structure": {"cell": {"a": 14.747, "b": 3.677, "c": 9.447, "beta": 110.58}, "sites": [["Nb", "2a", 0, 0, 0], ["Nb", "4i", 0.362, 0, 0.7107], ["Te", "4i", 0.0041, 0, 0.3067], ["Te", "4i", 0.2956, 0, 0.381], ["Te", "4i", 0.3516, 0, 0.9874]], "relaxed_in": "r²SCAN+rVV10", "starting_structure": "a measured one from the Crystallography Open Database"}, "ground_state": {"method": "r²SCAN+rVV10", "program": "dft", "energy_above_hull_meV_per_atom": 0, "magnetic_order": "none"}, "notes_on_the_results": {"notes": ["The free electrons' plasma energy is 2.10 eV (3.1 along b, 1.6 nearly perpendicular to the ab plane and 1.2 at 3° from a). The plasmon is given for light polarised in the direction in which the crystal conducts best. That polarisation's ε₁ first rises through zero at 1.41 eV, but with an ε₂ of 11 that is too damped to count as a plasmon. The lowest zero that is sharp, or has little loss, is the plasmon at 19.30 eV.", "For light polarised in the direction in which the crystal conducts best, the ε₂ of the transitions between bands is already over 1 at 0.3 eV, the lowest energy that is looked at, so no onset is given. A clear window, in which it stays under 1 just above the plasmon, is looked for only where the plasmon lies under 5 eV.", "At 633 nm, by axis, ε is 1.5 + 13i along b, 4.2 + 18i at 47° from c and 10 + 7.6i at 26° from a. Depending on the polarisation, the reflectance runs from 34 to 48%, a contrast of 15 points by the unrounded values.", "The absorption of a small sphere of it in water has no strong, clear peak between 0.5 and 5 eV, but rises to 52 μm² per μm³ by 5 eV. The sphere's plasmon needs ε₁ near −3.5 and a small ε₂.", "From 6.54 eV to 8 eV, the highest that is looked at, ε₁ is negative for one polarisation and positive for another, and that is the widest of several such stretches. But to count as hyperbolic it has to be larger in size than ε₂ in both, and no such range is 0.05 eV wide. Within that stretch it comes nearest at 7.56 eV, where ε is −1.6 + 6.5i at 18° from a and 1.4 + 5.8i at 38° from c."]}, "run_times": {"this_property": ["r²SCAN+rVV10 single point with independent-particle optics (9 atoms, 288 k-points, 81 empty bands): 43 min on 16 vCPUs (Intel Xeon)."]}}